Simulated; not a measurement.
{"formula": "ScVRh2Sb2", "space_group": "Pmn2_1", "property": "effective masses", "method": {"name": "r²SCAN without spin–orbit coupling or phonons, as the bare bands' conductivity masses, averaged over each edge's carriers at 300 K", "program": "The DFT code and BoltzTraP2 26.3.1", "known_error": "We have no test on the edges of a gap that may lie between d levels, whose masses depend strongly on the functional."}, "notes": ["A carrier's mass is the harmonic mean over directions.", "The distance to the next band is the least at one k-point, among the states within 0.1 eV of the edge.", "Spin–orbit coupling on its heavy atoms can change the masses markedly.", "Values are capped at 50 mₑ. A heavier mass is only rough, and the interpolation's noise can make it far too light.", "Coordinates of k are in the reciprocal axes of the conventional cell."], "caution": "Some of these results are doubtful; see the notes after them.", "values": {"electron_mass_mₑ": 1.4, "electron_masses_by_direction_mₑ": {"along c": 0.94, "along a": 1.1, "along b": 5.7}, "electron_density_of_states_mass_mₑ": 2.4, "effective_density_of_conduction_states_at_300_K_per_cm3": 9.2e+19, "conduction_bottom_at": "near k = (0.45, 0, 0)", "distance_to_the_next_conduction_band_eV": 0.0, "hole_mass_mₑ": 1.0, "hole_masses_by_direction_mₑ": {"along a": 0.52, "along c": 0.92, "along b": "over 50"}, "hole_density_of_states_mass_mₑ": 2.2, "effective_density_of_valence_states_at_300_K_per_cm3": 8e+19, "valence_top_at": "zone-boundary point k = (0, 0.5, 0)", "distance_to_the_next_valence_band_eV": 0.17}, "structure": {"cell": {"a": 4.366, "b": 8.651, "c": 6.133}, "sites": [["Sc", "2a", 0, 0.125, 0], ["V", "2a", 0, 0.6221, 0.0225], ["Rh", "2a", 0, 0.3892, 0.2792], ["Rh", "2a", 0, 0.8536, 0.2402], ["Sb", "2a", 0, 0.1232, 0.4958], ["Sb", "2a", 0, 0.627, 0.5325]], "relaxed_in": "r²SCAN", "starting_structure": "a calculated one from the Open Quantum Materials Database"}, "ground_state": {"method": "r²SCAN", "program": "dft", "energy_above_hull_meV_per_atom": 0, "magnetic_order": "none"}, "notes_on_the_results": {"notes": ["Holes, whose edge lies at the zone-boundary point k = (0, 0.5, 0): 0.52 mₑ along a, 0.92 along c and 410 along b, with a harmonic mean of 1.00. Their density-of-states mass, with all bands and valleys, is 2.17 mₑ. At the edge's own wavevector, the next band lies 0.43 eV lower. Among the states within 0.1 eV of the edge, that vertical distance falls to about 0.17 eV.", "With spin–orbit coupling the valence top is at Γ, so the holes' masses may differ from these.", "The gap of these bands, 0.37 eV, is well under HSE06's with spin–orbit coupling, 0.81, but HSE06 can overstate the gaps of such compounds, so either may be the nearer.", "The remaining notes are on the crystal's structure and ground state.", "In r²SCAN, a gap as narrow as this crystal's is often half the real one, or less."]}, "run_times": {"this_property": ["r²SCAN single point with band energies, 2 runs (12 atoms, 96 k-points): 18 s (bands at 2 k-points) and 32 s (bands at 48 k-points) on 4 vCPUs (AMD EPYC).", "r²SCAN single point with band energies, 5 runs (12 atoms, 96 k-points): from 20 s (bands at 245 k-points) to 28 s (bands at 320 k-points) on 16 vCPUs (AMD EPYC), summing to 2.0 min.", "BoltzTraP2, band interpolation and Boltzmann transport (12 atoms, 6 bands, 687 irreducible k-points): 25 s on 4 vCPUs (AMD EPYC).", "Together these used 38 vCPU-minutes."]}}